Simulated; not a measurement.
{"formula": "IrH2Cl6", "space_group": "C2/c", "property": "band gap", "method": {"name": "HSE06, without phonons or spin–orbit coupling", "program": "The DFT code (and the DFT code for the ground state's spin–orbit coupling)", "known_error": "In our one test on a magnet of a 4d or 5d metal HSE06's gap was about 2 eV wider than the measured one, and in 44 magnetic insulators of 3d metals it missed by 0.7 eV on average."}, "notes": ["Spin–orbit coupling, which is left out, may change this gap.", "An atomic sphere holds only a third to three quarters of a 4d or 5d ion's spin.", "Coordinates of k are in the reciprocal axes of the conventional cell.", "The remaining notes are on the crystal's structure and ground state.", "The magnetic orders were compared without spin–orbit coupling, which is strong on Ir, and can change which is lowest.", "r²SCAN+rVV10 can choose the wrong magnetic order, or give one to a crystal that really has none."], "values": {"band_gap_eV": 1.39, "gap_type": "direct", "valence_top_at": "zone-boundary point k = (1, 0, 0)", "conduction_bottom_at": "zone-boundary point k = (1, 0, 0)", "least_direct_gap_eV": 1.39, "band_gap_with_spin_orbit_eV": null, "sizes_of_the_largest_moments_within_atomic_spheres_μB": {"Ir": 0.5, "Cl": 0.11}}, "structure": {"cell": {"a": 12.136, "b": 10.62, "c": 6.023, "beta": 97.65}, "sites": [["Ir", "4e", 0, 0.0853, 0.25], ["H", "8f", 0.1225, 0.4763, 0.789], ["Cl", "8f", 0.105, 0.078, 0.6085], ["Cl", "8f", 0.1153, 0.2299, 0.1303], ["Cl", "8f", 0.1307, 0.4101, 0.6103]], "relaxed_in": "r²SCAN+rVV10", "starting_structure": "a calculated one from the Alexandria database"}, "ground_state": {"method": "r²SCAN+rVV10", "program": "The DFT code, and the DFT code for spin–orbit coupling, in r²SCAN's locally collinear form", "energy_above_hull_meV_per_atom": 21, "band_gap_eV": 0.38, "band_gap_with_spin_orbit_eV": 0.44, "magnetic_order": "antiferromagnetic"}, "notes_on_the_results": {"notes": ["The conduction bands are as low at the zone-boundary point k = (1, 0, −0.5), to within 0.01 eV.", "HSE06 with spin–orbit coupling isn't set up here for magnets. The change that the coupling makes in r²SCAN+rVV10 would leave a gap of 1.44 eV, but what it does to this partly filled shell there needn't hold in HSE06.", "The remaining notes are on the crystal's structure and ground state.", "Spin–orbit coupling takes the ground state's largest spin moment from 0.45 to 0.27 μB.", "The two runs' gaps are 0.44 eV with the coupling and 0.39 eV without it. The gap with the coupling is given as it stands, so its difference from the ground state's own gap includes the change of PAW data. The spins' common axis was held where it started, and another may be lower in energy.", "With spin–orbit coupling, Ir's spin density can point many ways within each atom, and r²SCAN has no unique form for that. The run with it takes the locally collinear form, which follows the spin's direction at each point. The gap and Ir's spin can depend strongly on that choice, and on the code. The projected form, which is the DFT code's default and takes only the spin along one axis, tends to give narrower gaps, and the multicollinear form wider ones. None is known to be the most accurate."]}, "run_times": {"this_property": ["HSE06 single point with band energies (18 atoms, 24 k-points, bands at 4 k-points, spin-polarised): 1.7 min on 16 vCPUs (Intel Xeon)."]}}